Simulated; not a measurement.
{"formula": "Fe2PdAl3", "space_group": "P4/mmm", "property": "magnetocrystalline anisotropy and orbital moments", "method": {"name": "r²SCAN with spin–orbit coupling, by second variation with a local stand-in for r²SCAN's exchange–correlation kernel in the spins' response", "program": "dft", "known_error": "On 20 ferromagnetic metals in our tests, given their measured structures and orders, it had the measured easy direction for 15 and the anisotropy constant within a factor of two for 10, but another order can reverse its sign."}, "notes": ["Orbital moments are means over a site's atoms, within atomic spheres, in second variation, and positive where parallel to the atom's spin.", "The finest k-mesh has 3,240 points, with 93 empty bands and a smearing of 0.1 eV.", "The anisotropy is for 0 K, and includes the dipolar energy. We haven't tested the orbital moments against measurements.", "The remaining notes are on the crystal's structure and ground state.", "r²SCAN puts the magnetic metals Cr, Fe and Co too low in energy beside many of their compounds, so one that has been made can seem unstable, most of all where that element is among its competing phases.", "r²SCAN can give a metal moments that are too large, or that the real one lacks, and can choose the wrong order."], "structure": {"cell": {"a": 2.971, "c": 8.757}, "sites": [["Fe", "2g", 0, 0, 0.3429], ["Pd", "1a", 0, 0, 0], ["Al", "1d", 0.5, 0.5, 0.5], ["Al", "2h", 0.5, 0.5, 0.1839]], "relaxed_in": "r²SCAN", "starting_structure": "a calculated one from the Alexandria database"}, "values": {"anisotropy_constant_MJ_per_m3": 1.41, "anisotropy_energy_meV_per_magnetic_atom": 0.34, "easy_axis": "c", "direction_is_clear_of_the_k_point_error": true, "orbital_moments_μB": {"spins along c": {"Fe": 0.056, "Pd": 0.004}, "spins along a": {"Fe": 0.042, "Pd": 0.01}}}, "ground_state": {"method": "r²SCAN", "program": "dft", "energy_above_hull_meV_per_atom": 49, "magnetic_order": "antiferromagnetic"}, "notes_on_the_results": {"notes": ["In the calculated order, spins are parallel out to 2.75 Å, and opposed in all of the Fe–Fe pairs at 2.97 Å and in all at 4.05 Å. The real crystal's pattern can be another.", "Spin–orbit coupling is added to the collinear state by second variation. In r²SCAN the spin moments within atomic spheres are Fe ±1.92, Pd ±0.08 μB.", "The easy axis is c. Spins at right angles to it, along a, cost 0.340 meV per magnetic atom more, so K = 1.41 MJ/m³, to within about 0.05 from the k-points and their smearing.", "In meV per magnetic atom, the energy along a less that along c is made of +0.307 from spin–orbit coupling in second variation and +0.033 from the dipolar fields of every atom's moment (without a sample's shape). Half the change in each element's spin–orbit energy is Fe +0.281, Pd +0.012, Al +0.007. That splits what two elements cause together equally between them, and would add up to the first part if second order were exact."]}, "run_times": {"this_property": ["r²SCAN single point with force-theorem magnetic anisotropy, 2 runs (12 atoms, 405 k-points, spin-polarised): 31 s and 75 s (3,240-point k-mesh for the non-self-consistent bands) on 16 vCPUs (AMD EPYC).", "pymatgen, Ewald sums of magnetic dipoles: 1 s on 4 vCPUs (AMD EPYC).", "Together these used 28 vCPU-minutes."]}}